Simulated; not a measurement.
{"material": "AlN with In on 25% of the cation sites, stress-free", "wanted": "its permittivity, stiffness and piezoelectric constants", "series": ["AlN with 12 X on cation sites, in a cell of 48 formula units, stress-free: the element X changes", "AlN with n In on cation sites, in a cell of 48 formula units, stress-free: the number n changes", "AlN with 12 In on cation sites, in a cell of 48 formula units, stress-free: the dopants' arrangement changes"], "method": "Plane-wave PAW DFT in our DFT code, at 0 K, in a neutral periodic cell of 48 formula units, Al36In12N48, with a smooth cutoff centred at 570 eV (510 in HSE06). Structures were searched with the learned potential PET-MAD, and relaxed on the forces of r²SCAN+rVV10. The cations are in one fixed quasi-random arrangement. The cell's a and c are relaxed, and it keeps its hexagonal shape. Values in r²SCAN, PBEsol, LDA and HSE06 are each relaxed again in that functional, on its own lattice. Gaps are between the last filled and the first empty level on four k-points that include Γ, after a search for lower electronic states. Optical permittivities and Born charges are by perturbation theory, on k-points that our DFT code refines. The ions' harmonic response, the stiffness and the Berry phases are by finite differences on the k-point (¼, ¼, ¼), and in HSE06 on those four points.", "definitions": "Permittivities are relative and at fixed strain, stiffnesses are at fixed field, and piezoelectric constants are the proper ones. All are those of one domain, with no part from moving walls, hopping defects or a change of phase. Axis 3 is c, from a cation to the anion that it bonds along c, and the tensors are averaged about it. d33f = e33/C33 and e31f = e31 − e33·C13/C33 are a clamped film's, kt² = e33²/(e33² + ε₀·ε33·C33), and the sound speed is the longitudinal one at open circuit. The effective polar frequency is that at which one vibration with all the Born charges' strength would give the ions' part of the permittivity. The shifts are means along axis 3, for a field or a strain along it, and linearity is tested only there. Coordinations are Hoppe's effective ones.", "known_errors": ["Mean errors of r²SCAN+rVV10 against measurements at room temperature, with marks that were set beforehand: undoped wurtzites' stiffness, 5% on 15 values (mark 10%); undoped wurtzites' piezoelectric constants, 17% on 6 values (mark 20%); undoped wurtzites' static permittivity, 8% on 5 values (mark 15%); AlScN's stiffness, 5% on 14 values (mark 10%) and 8% on 6 changes with doping (mark 50%); AlScN's piezoelectric constants e, 10% on 11 values (mark 20%) and 22% on 2 changes with doping (mark 50%); AlScN's piezoelectric constants d, 13% on 7 values (mark 30%); d33 in wurtzite alloys other than AlScN, 57% on 4 values (mark 30%), which misses; their gain in d33, 37% on 6 changes with doping (mark 50%); AlN alloys' coupling, 36% on 7 values (mark 30%) and 65% on 2 changes with doping (mark 50%), which misses; AlN alloys' sound speed, 6% on 5 values (mark 7%) and 20% on 3 changes with doping (mark 50%); AlN alloys' static permittivity, 19% on 8 values (mark 20%); wurtzites' optical permittivity, 12% on 11 values (mark 10%) and 37% on 5 changes with doping (mark 50%), which misses.", "For AlN and its alloys alone, the sizes were off by these amounts: static permittivity −35 to +15% (9 values); constants e −13 to +24% (14 values); constants d −22 to +28% (9 values); coupling −4 to +94% (7 values); stiffness −16 to +14% (19 values); optical permittivity −6 to −3% (3 values).", "Most alloys' measured values are films' or resonators', and laboratories differ by up to about half, so that error may not all be the method's. Strained films, GaN's piezoelectric constants and hosts other than AlN, GaN and ZnO weren't checked against measurements.", "Against denser k-meshes, in three alloys, the semilocal permittivities, stiffnesses and e33 moved by 0.2% at most, and the shears' e by under 2%.", "In 8 polar cells VASP, along our DFT code's patterns of shifts, differed on average by 12.6% in the ions' part of ε33, 1.2% in e33 and 0.3% in C33.", "In 12 nitride alloys, the standard deviation between two or three quasi-random arrangements was 0 to 8% in e33, 1 to 12% in d33f and 0 to 5% in ε33."], "phases": {"wurtzite": {"static_permittivity_33": {"r²SCAN+rVV10": 10.15, "r²SCAN": 10.2, "PBEsol": 10.82, "LDA": 10.47, "HSE06": 10.0}, "static_permittivity_11": {"r²SCAN+rVV10": 8.75, "r²SCAN": 8.78, "PBEsol": 9.32, "LDA": 9.05, "HSE06": 8.61}, "optical_permittivity_33": {"r²SCAN+rVV10": 5.01, "r²SCAN": 4.99, "PBEsol": 5.48, "LDA": 5.34, "HSE06": 4.82}, "optical_permittivity_11": {"r²SCAN+rVV10": 4.79, "r²SCAN": 4.78, "PBEsol": 5.23, "LDA": 5.1, "HSE06": 4.64}, "e33_C_per_m2": {"r²SCAN+rVV10": 1.36, "r²SCAN": 1.3, "PBEsol": 1.37, "LDA": 1.42, "HSE06": 1.34}, "e31_C_per_m2": {"r²SCAN+rVV10": -0.6, "r²SCAN": -0.58, "PBEsol": -0.61, "LDA": -0.64, "HSE06": -0.59}, "e15_C_per_m2": {"r²SCAN+rVV10": -0.37, "r²SCAN": -0.35, "PBEsol": -0.39, "LDA": -0.41, "HSE06": -0.37}, "d33_pm_per_V": {"r²SCAN+rVV10": 5.4, "r²SCAN": 5.2, "PBEsol": 5.9, "LDA": 5.8, "HSE06": 5.3}, "d31_pm_per_V": {"r²SCAN+rVV10": -2.5, "r²SCAN": -2.3, "PBEsol": -2.7, "LDA": -2.7, "HSE06": -2.4}, "d15_pm_per_V": {"r²SCAN+rVV10": -3.9, "r²SCAN": -3.6, "PBEsol": -4.4, "LDA": -4.4, "HSE06": -3.7}, "d33f_pm_per_V": {"r²SCAN+rVV10": 3.92, "r²SCAN": 3.79, "PBEsol": 4.2, "LDA": 4.14, "HSE06": 3.87}, "e31f_C_per_m2": {"r²SCAN+rVV10": -1.02, "r²SCAN": -0.97, "PBEsol": -1.05, "LDA": -1.09, "HSE06": -1.0}, "thickness_coupling_kt2_percent": {"r²SCAN+rVV10": 5.6, "r²SCAN": 5.2, "PBEsol": 5.6, "LDA": 6.0, "HSE06": 5.5}, "C33_GPa": {"r²SCAN+rVV10": 346, "r²SCAN": 344, "PBEsol": 325, "LDA": 343, "HSE06": 347}, "C11_GPa": {"r²SCAN+rVV10": 346, "r²SCAN": 345, "PBEsol": 324, "LDA": 340, "HSE06": 348}, "C12_GPa": {"r²SCAN+rVV10": 133, "r²SCAN": 130, "PBEsol": 127, "LDA": 135, "HSE06": 132}, "C13_GPa": {"r²SCAN+rVV10": 106, "r²SCAN": 103, "PBEsol": 102, "LDA": 109, "HSE06": 106}, "C44_GPa": {"r²SCAN+rVV10": 97, "r²SCAN": 97, "PBEsol": 89, "LDA": 92, "HSE06": 98}, "sound_speed_along_c_km_per_s": {"r²SCAN+rVV10": 8.98, "r²SCAN": 8.96, "PBEsol": 8.73, "LDA": 8.87, "HSE06": 8.98}, "gap_eV": {"r²SCAN+rVV10": 2.92, "r²SCAN": 2.93, "PBEsol": 2.4, "LDA": 2.59, "HSE06": 3.71}, "lattice_constants_A": {"r²SCAN+rVV10": [3.207, 5.16], "r²SCAN": [3.212, 5.168], "PBEsol": [3.213, 5.171], "LDA": [3.187, 5.131], "HSE06": [3.208, 5.156]}, "what_explains_them_in_r²SCAN+rVV10": {"c_over_a": 1.609, "mean_u": 0.3805, "least_and_most_buckling_of_a_column_A": [0.42, 0.72], "volume_per_cation_site_A3": 22.98, "density_g_per_cm3": 4.549, "by_element": {"Al": {"coordination": 4.0, "bond_A": 1.904, "bader_charge_e": 2.5, "born_charge_11_33_e": [2.57, 2.69], "shift_against_N_pm_per_MV_per_cm": 0.21, "shift_against_N_pm_per_percent_of_strain": 0.78}, "In": {"coordination": 4.0, "bond_A": 2.124, "bader_charge_e": 1.55, "born_charge_11_33_e": [2.67, 2.9], "shift_against_N_pm_per_MV_per_cm": 0.3, "shift_against_N_pm_per_percent_of_strain": 1.6}, "N": {"coordination": 3.7, "bond_A": 1.933, "bader_charge_e": -2.26, "born_charge_11_33_e": [-2.6, -2.75]}}, "largest_shear_stress_that_the_held_shape_leaves_GPa": 0.7, "effective_polar_frequency_11_33_per_cm": [608, 563], "ions'_part_of_the_permittivity_33": {"linear": 5.14, "between fields of ±1 MV/cm": 5.14}, "with_the_ions_clamped": {"e33_C_per_m2": -0.55, "C33_GPa": 435}, "ions'_part_of_e33_C_per_m2": {"linear": 1.91, "between strains of ±0.5%": 1.91}}}}, "changes": {"from": "AlN, stress-free", "the wurtzite phase's static permittivity along c": {"r²SCAN+rVV10": 1.0, "r²SCAN": 1.03, "PBEsol": 1.03, "LDA": 0.94, "HSE06": 0.85, "methods_agree_on_the_sign": "yes"}, "the wurtzite phase's e33, in C/m²": {"r²SCAN+rVV10": -0.15, "r²SCAN": -0.16, "PBEsol": -0.22, "LDA": -0.22, "HSE06": -0.19, "methods_agree_on_the_sign": "yes"}, "the wurtzite phase's d33 with its plane clamped, in pm/V": {"r²SCAN+rVV10": 0.0, "r²SCAN": -0.02, "PBEsol": -0.28, "LDA": -0.29, "HSE06": -0.15, "methods_agree_on_the_sign": "too close to tell"}, "the wurtzite phase's thickness coupling kt², in %": {"r²SCAN+rVV10": -1.2, "r²SCAN": -1.2, "PBEsol": -2.0, "LDA": -1.9, "HSE06": -1.6, "methods_agree_on_the_sign": "yes"}, "the wurtzite phase's C33, in GPa": {"r²SCAN+rVV10": -38, "r²SCAN": -40, "PBEsol": -29, "LDA": -28, "HSE06": -34, "methods_agree_on_the_sign": "yes"}}, "r²SCAN+rVV10_structure_of_the_wurtzite_phase": {"cell_A": [[9.621, 0.0, 0.0], [0.0, 11.11, 0.0], [0.0, 0.0, 10.319]], "fractional_positions": {"Al": "0.9978 0.0038 0.9974; 0.1574 0.2533 0.0036; 0.9980 0.1630 0.2480; 0.1614 0.4135 0.2459; 0.9932 0.0022 0.4999; 0.1539 0.2535 0.4962; 0.9944 0.1677 0.7488; 0.1545 0.4147 0.7539; 0.9976 0.4987 0.9956; 0.0000 0.6698 0.2534; 0.1579 0.9216 0.2570; 0.9953 0.4998 0.5039; 0.1554 0.7536 0.5010; 0.9916 0.6648 0.7453; 0.1560 0.9179 0.7457; 0.3280 0.1725 0.2578; 0.5028 0.4110 0.2533; 0.5085 0.2494 0.4916; 0.3309 0.4953 0.0054; 0.5058 0.7468 0.9965; 0.5046 0.9216 0.2577; 0.5092 0.7521 0.5068; 0.5073 0.9136 0.7456; 0.8368 0.2495 0.9944; 0.6717 0.1616 0.2589; 0.6750 0.9976 0.5000; 0.8347 0.2487 0.5039; 0.6752 0.1627 0.7406; 0.8375 0.4162 0.7495; 0.6696 0.5038 0.9964; 0.8370 0.7485 0.9946; 0.8399 0.9179 0.2526; 0.6746 0.5014 0.5065; 0.8351 0.7507 0.5036; 0.6766 0.6706 0.7507; 0.8386 0.9158 0.7455", "In": "0.1554 0.7490 0.9997; 0.3315 0.9968 0.0069; 0.5073 0.2532 0.0092; 0.3328 0.9986 0.4934; 0.3274 0.1665 0.7440; 0.5062 0.4148 0.7482; 0.3347 0.6689 0.2495; 0.3284 0.4959 0.4934; 0.3307 0.6717 0.7489; 0.6741 0.9956 0.0003; 0.8371 0.4129 0.2497; 0.6706 0.6710 0.2496", "N": "0.9999 0.0023 0.1863; 0.1603 0.2488 0.1905; 0.9951 0.1648 0.4358; 0.1423 0.4116 0.4285; 0.9968 0.0057 0.6853; 0.1442 0.2577 0.6812; 0.9991 0.1683 0.9369; 0.1624 0.4163 0.9418; 0.0145 0.5115 0.1802; 0.1516 0.7620 0.2045; 0.9954 0.6632 0.4408; 0.1441 0.9131 0.4383; 0.9984 0.5008 0.6899; 0.1435 0.7574 0.6860; 0.9820 0.6540 0.9277; 0.1494 0.9255 0.9270; 0.3313 0.0032 0.2191; 0.5034 0.2433 0.2158; 0.3285 0.1878 0.4418; 0.5213 0.4139 0.4378; 0.3324 0.9789 0.6993; 0.5174 0.2377 0.6735; 0.3184 0.1784 0.9490; 0.5011 0.4335 0.9506; 0.3333 0.4806 0.1932; 0.5019 0.7720 0.1766; 0.3335 0.6871 0.4591; 0.5207 0.9095 0.4390; 0.3138 0.4887 0.6964; 0.5200 0.7537 0.6881; 0.3444 0.6581 0.9582; 0.5011 0.9016 0.9262; 0.6708 0.9992 0.2076; 0.8321 0.2320 0.1805; 0.6740 0.1630 0.4428; 0.8336 0.4143 0.4568; 0.6726 0.9975 0.6879; 0.8345 0.2512 0.6888; 0.6823 0.1721 0.9228; 0.8332 0.4148 0.9399; 0.6530 0.4928 0.1781; 0.8512 0.7597 0.1808; 0.6704 0.6653 0.4557; 0.8359 0.9138 0.4399; 0.6864 0.5100 0.6896; 0.8353 0.7532 0.6877; 0.6716 0.6680 0.9395; 0.8525 0.9073 0.9297"}}, "run_times": ["one phase's search with PET-MAD, and its r²SCAN+rVV10 relaxations in our DFT code (96 atoms): 185 s on 4 vCPUs (AMD EPYC).", "one phase's search with PET-MAD, and its r²SCAN+rVV10 relaxations in our DFT code (96 atoms): 105 s on 8 vCPUs (AMD EPYC).", "r²SCAN+rVV10 relaxations and responses to fields and strains, for 1 phase, in our DFT code (96 atoms): 70 s on one H200.", "the phases relaxed again in r²SCAN, in our DFT code, with steps from PET-MAD (96 atoms): 42 s on 4 vCPUs (AMD EPYC).", "r²SCAN relaxations and responses to fields and strains, for 1 phase, in our DFT code (96 atoms): 56 s on one H200.", "the phases relaxed again in PBEsol, in our DFT code, with steps from PET-MAD (96 atoms): 30 s on 4 vCPUs (AMD EPYC).", "PBEsol relaxations and responses to fields and strains, for 1 phase, in our DFT code (96 atoms): 35 s on one H100.", "the phases relaxed again in LDA, in our DFT code, with steps from PET-MAD (96 atoms): 37 s on 4 vCPUs (AMD EPYC).", "LDA relaxations and responses to fields and strains, for 1 phase, in our DFT code (96 atoms): 28 s on one H100.", "HSE06 relaxations and responses to fields and strains, for 1 phase, in our DFT code (96 atoms): 141 s on one H100."]}